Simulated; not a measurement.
{"formula": "MnPd5P", "space_group": "P4/mmm", "property": "optical response and colour of a metal", "method": {"name": "r²SCAN", "program": "dft", "known_error": "In our tests on 21 metals, its reflectance near 633 nm missed the measured one by 4 percentage points in the median, but by 19 to 28 in copper, TiN and AuAl₂, and in an earlier test by 38 in VN."}, "notes": ["The spectrum is that of independent particles, without local fields or spin–orbit coupling. The free electrons' damping isn't calculated, but taken as 0.1 eV. The transitions between bands are smeared by 0.1 eV, and their lifetimes, which would smooth peaks and dips, are left out.", "A reflectance is a flat surface's at normal incidence, and the colour is that of its mirror reflection in daylight. They and ε are means over polarisations. The film is free-standing and has that mean ε, and the sunlight is AM1.5G. The sphere is far smaller than the wavelength, and a value for a range is a mean over photon energy.", "These are the figures of the magnetic order that is given, and can change much with that order. The plasma energy and colour can be far off if the moments are false.", "The lowest plasmon is taken as the first energy at which ε₁ rises through zero with an ε₂ under 2, or under 5 if that zero is sharp.", "The remaining notes are on the crystal's structure and ground state.", "r²SCAN can give a metal moments that are too large, or that the real one lacks, and can choose the wrong order."], "values": {"unscreened_plasma_energy_of_free_electrons_eV": 4.64, "least_unscreened_plasma_energy_over_polarisations_eV": 4.46, "polarisation_of_plasmon_and_onset": "along c", "lowest_plasmon_eV": null, "interband_onset_eV": null, "reflectance_percent": {"450 nm": 55, "550 nm": 60, "633 nm": 59, "650 nm": 59}, "permittivity_at_633_nm": {"ε1": -0.61, "ε2": 28}, "interband_ε2": {"0.5 eV": 19, "0.75 eV": 24, "1 eV": 27, "1.25 eV": 29, "1.5 eV": 28, "2 eV": 26, "3 eV": 13, "5 eV": 5.8}, "plasmonic_quality_−ε1/ε2_at_633_nm": 0.02, "colour_CIELAB": {"L*": 81, "a*": -2, "b*": 4, "C*": 4}, "sunlight_absorbed_by_an_opaque_piece_percent": 41, "daylight_through_a_10_nm_film_percent": 19, "width_of_hyperbolic_range_eV": 0.0, "absorption_of_a_small_sphere_in_water_um2_per_um3": {"400 to 700 nm": 15, "700 to 1350 nm": 4.7}, "mean_interband_ε2_from_800_to_2500_nm": 26}, "structure": {"cell": {"a": 3.904, "c": 6.85}, "sites": [["Mn", "1a", 0, 0, 0], ["Pd", "1c", 0.5, 0.5, 0], ["Pd", "4i", 0, 0.5, 0.2937], ["P", "1d", 0.5, 0.5, 0.5]], "relaxed_in": "r²SCAN", "starting_structure": "a calculated one, made by putting other elements into a structure from the Materials Project or the Crystallography Open Database and relaxing it with the learned potential PET-OMat"}, "ground_state": {"method": "r²SCAN", "program": "dft", "energy_above_hull_meV_per_atom": 0, "magnetic_order": "ferromagnetic"}, "notes_on_the_results": {"notes": ["The free electrons' plasma energy is 4.64 eV (4.5 across c and 5.0 along c). The plasmon is given for light polarised along c, where the crystal conducts best. That polarisation's ε₁ first rises through zero at 1.05 eV, but with an ε₂ of 19 that is too damped to count as a plasmon. That polarisation has no plasmon up to 24 eV.", "Up to 8 eV, the mean ε₂ of the transitions between bands has a local peak of 31 at 1.2 eV. For light polarised along c, the ε₂ of the transitions between bands is already over 1 at 0.3 eV, the lowest energy that is looked at, so no onset is given.", "At 633 nm, by axis, ε is −3.1 + 29i across c and 4.4 + 25i along c. Depending on the polarisation, it reflects 61% across c and 55% along c, a contrast of 6 points.", "The absorption of a small sphere of it in water has no strong, clear peak between 0.5 and 5 eV, but rises to 88 μm² per μm³ by 5 eV. The sphere's plasmon needs ε₁ near −3.5 and a small ε₂.", "From 7.25 eV to 8 eV, the highest that is looked at, ε₁ is negative for one polarisation and positive for another, and that is the widest of several such stretches. But to count as hyperbolic it has to be larger in size than ε₂ in both, and no such range is 0.05 eV wide. Within that stretch it comes nearest at 7.50 eV, where ε is 0.25 + 3.5i across c and −0.30 + 4.0i along c."]}, "run_times": {"this_property": ["r²SCAN single point with independent-particle optics (7 atoms, 968 k-points, 63 empty bands, k·p interpolation between the k-points, spin-polarised): 28 min on 4 vCPUs (AMD EPYC)."]}}